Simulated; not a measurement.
{"formula": "La2RuAgC", "space_group": "P4/mmm", "property": "orbital make-up of the electronic states", "method": {"name": "r²SCAN, with Löwdin's projections of the states", "program": "our DFT code", "known_error": "In our tests on 61 crystals, our DFT code and VASP agreed within 0.05 eV on a centre and 1 point on a share nine times in ten, but another choice of orbitals often changes a share by 10 to 60% of itself, and typically moves a centre by 0.1 eV, or by 0.3 for an early metal's d and 0.7 for a metal's p."}, "notes": ["Our DFT code projects the states on free atoms' orbitals, made orthogonal by Löwdin's method, and our own script averages over energy, so counts and shares are approximate.", "A shell's centre is the mean energy of the middle 80% of its filled states, over all its element's atoms, and its marks are the means around their 10% and 90% points. Its count includes its share of the bonds, so a formally empty shell has one too.", "Energies are from the Fermi level, and states are counted down to −12 eV, or −17 for La 5d and C 2p. A shell may have gaps between its marks, so its centre is a mean and needn't be a level. Weight in a distant band can pull a mark far out, and the centre too.", "Densities of states are of both spins, and are converged to about 5%, except beside narrow peaks and in dips. Those at the Fermi level are averaged over about 0.1 eV, so beside a steep edge they take in its tail.", "The rest of the states lies in shells that aren't named, such as most elements' outer s, or in no orbital, as between the atoms. Most metals' empty p shells aren't projected on, so their neighbours' counts and shares take in part of that weight.", "The d shell of La is wide enough to take in part of the neighbours' states, so its weight in the filled states and at the Fermi level can be too high.", "The f shell of La is empty in the free atom, so its count is mixed in from other states, and its weight in the filled states and at the Fermi level depends much on the projection."], "values": {"filled_shells": {"La 5d": {"electrons_per_atom": 2.1, "centre_eV": -2.08, "lower_mark_eV": -6.1, "upper_mark_eV": -0.3}, "La 4f": {"electrons_per_atom": 0.2, "centre_eV": -1.74, "lower_mark_eV": -5.0, "upper_mark_eV": -0.3}, "Ru 4d": {"electrons_per_atom": 7.1, "centre_eV": -2.11, "lower_mark_eV": -4.9, "upper_mark_eV": -0.8}, "Ag 4d": {"electrons_per_atom": 9.8, "centre_eV": -4.95, "lower_mark_eV": -5.1, "upper_mark_eV": -4.8}, "C 2p": {"electrons_per_atom": 3.2, "centre_eV": -2.95, "lower_mark_eV": -5.1, "upper_mark_eV": -0.7}}, "states_at_the_fermi_level_per_eV_per_atom": 0.48, "mean_states_per_eV_per_atom_in_ranges_from_the_fermi_level": {"−1.5 to 0 eV": 0.83, "−0.3 to 0 eV": 0.53, "0 to 0.3 eV": 0.46, "0 to 1.5 eV": 0.66}, "shares_at_the_fermi_level_percent": {"La 5d": 49, "Ru 4d": 20, "C 2p": 7, "La 4f": 5, "Ag 4d": 2, "the rest": 17}, "states_at_the_fermi_level_per_eV_per_atom_of_its_element": {"La 5d": 0.59, "La 4f": 0.058, "Ru 4d": 0.49, "Ag 4d": 0.048, "C 2p": 0.17}}, "structure": {"cell": {"a": 5.359, "c": 3.899}, "sites": [["La", "2e", 0, 0.5, 0.5], ["Ru", "1a", 0, 0, 0], ["Ag", "1c", 0.5, 0.5, 0], ["C", "1b", 0, 0, 0.5]], "relaxed_in": "r²SCAN", "starting_structure": "a calculated one from the Alexandria database"}, "ground_state": {"method": "r²SCAN", "program": "our DFT code", "energy_above_hull_meV_per_atom": 9, "magnetic_order": "none"}, "notes_on_the_results": {"notes": ["Within 1.5 eV of the Fermi level the density of states, per eV and atom and averaged over about 0.1 eV, is highest (1.70) at the lower end of that range. Within 1.5 eV of the Fermi level it is lowest (0.43) at +0.35 eV."]}, "run_times": {"this_property": ["Our DFT code, r²SCAN single point with density of states (5 atoms, 441 k-points, 2,448-point k-mesh for the density of states): 31 s on 4 vCPUs (AMD EPYC)."]}}